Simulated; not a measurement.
{"formula": "La2Ni2O5", "space_group": "C2/c", "property": "Raman spectrum", "method": {"name": "harmonic modes at Γ, from force constants by displacements in r²SCAN+U", "program": "The DFT code, with our own scripts for the modes and their symmetries", "known_error": "In our tests on 11 magnets with a gap, ten of them with a U, half of 62 measured Raman lines were met within 1.2%, and nine in ten within 3.8%."}, "notes": ["Only a few kinds of bond are examined in naming a mode's motion, so it may also stretch others.", "Scattering by magnons is left out.", "The remaining notes are on the crystal's structure and ground state.", "In our tests on oxides of divalent Mn or Ni, the gap in r²SCAN with a U was mostly too narrow, by up to 1.8 eV.", "r²SCAN+U can choose the wrong magnetic order, or give one to a crystal that really has none."], "caution": "The crystal's structure or ground state is in some doubt; see the notes after the results.", "values": {"lines_allowed_by_symmetry": 21, "strongest_line_cm-1": null, "strongest_line_percent_of_area": null, "strongest_line_efficiency_1e-9_per_cm_per_sr": null, "total_efficiency_1e-9_per_cm_per_sr": null, "lines": [{"frequency_cm-1": 77, "symmetry": "Bg", "kinetic_energy_and_motion": "La 85%"}, {"frequency_cm-1": 79, "symmetry": "Ag", "kinetic_energy_and_motion": "La 93%"}, {"frequency_cm-1": 112, "symmetry": "Bg", "kinetic_energy_and_motion": "O 60%, La 40%"}, {"frequency_cm-1": 137, "symmetry": "Ag", "kinetic_energy_and_motion": "La 90%"}, {"frequency_cm-1": 145, "symmetry": "Bg", "kinetic_energy_and_motion": "La 64%, O 36%"}, {"frequency_cm-1": 154, "symmetry": "Ag", "kinetic_energy_and_motion": "La 91%"}, {"frequency_cm-1": 159, "symmetry": "Bg", "kinetic_energy_and_motion": "La 66%, O 34%"}, {"frequency_cm-1": 190, "symmetry": "Ag", "kinetic_energy_and_motion": "O 81%, La 19%"}, {"frequency_cm-1": 208, "symmetry": "Bg", "kinetic_energy_and_motion": "O 88%"}, {"frequency_cm-1": 233, "symmetry": "Ag", "kinetic_energy_and_motion": "O 93%"}, {"frequency_cm-1": 274, "symmetry": "Ag", "kinetic_energy_and_motion": "O 100%"}, {"frequency_cm-1": 309, "symmetry": "Bg", "kinetic_energy_and_motion": "O 69%, La 31%"}, {"frequency_cm-1": 334, "symmetry": "Bg", "kinetic_energy_and_motion": "O 99%"}, {"frequency_cm-1": 337, "symmetry": "Ag", "kinetic_energy_and_motion": "O 100%"}, {"frequency_cm-1": 430, "symmetry": "Ag", "kinetic_energy_and_motion": "O 100%"}, {"frequency_cm-1": 498, "symmetry": "Bg", "kinetic_energy_and_motion": "O 100%; stretches Ni–O"}, {"frequency_cm-1": 517, "symmetry": "Ag", "kinetic_energy_and_motion": "O 100%; stretches Ni–O"}, {"frequency_cm-1": 527, "symmetry": "Bg", "kinetic_energy_and_motion": "O 100%; stretches Ni–O"}, {"frequency_cm-1": 581, "symmetry": "Bg", "kinetic_energy_and_motion": "O 99%; stretches Ni–O"}, {"frequency_cm-1": 622, "symmetry": "Ag", "kinetic_energy_and_motion": "O 100%; stretches Ni–O"}, {"frequency_cm-1": 673, "symmetry": "Bg", "kinetic_energy_and_motion": "O 100%; stretches Ni–O"}], "optical_modes_by_where_symmetry_allows_them": {"Raman": "10Ag + 11Bg", "infrared": "15Au + 15Bu"}}, "structure": {"cell": {"a": 7.837, "b": 7.805, "c": 7.513, "beta": 94.45}, "sites": [["La", "8f", 0.2483, 0.238, 0.2493], ["Ni", "4a", 0, 0, 0], ["Ni", "4b", 0, 0.5, 0], ["O", "4e", 0, 0.5561, 0.25], ["O", "8f", 0.0316, 0.2329, 0.4563], ["O", "8f", 0.2317, 0.0364, 0.9752]], "relaxed_in": "r²SCAN+U (U = 2.4 eV on Ni)", "starting_structure": "a calculated one from the Materials Project"}, "ground_state": {"method": "r²SCAN+U", "program": "dft", "energy_above_hull_meV_per_atom": 92, "magnetic_order": "antiferromagnetic"}, "notes_on_the_results": {"notes": ["The lines' areas aren't calculated. The DFT code gives a magnet's only in a GGA, and in PBEsol without a U this one has no gap, or almost none.", "A separate calculation of its harmonic spectrum, by frozen waves, found no imaginary mode at its own wavevectors.", "The remaining notes are on the crystal's structure and ground state.", "Another structure of this formula, one from the Materials Project in space group Ima2, lies 15 meV per atom below the crystal."]}, "run_times": {"this_property": ["r²SCAN+U finite-difference Γ-point phonons with their ground state (18 atoms, 64 k-points, spin-polarised): 70 min on 16 vCPUs (AMD EPYC).", "PBEsol single point (18 atoms, 45 k-points, spin-polarised): 18 s on 4 vCPUs (AMD EPYC).", "Together these used 19 vCPU-hours."]}}